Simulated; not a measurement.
{"material": "Fm-3m Rh(111) on I4/mcm W₅Si₃(101)", "family": "joints between two conductors", "design": {"substrate": "W5Si3", "film": "Rh", "fit": 1}, "method": "One abrupt interface between two stoichiometric slabs in vacuum, at 0 K, with the film strained to the substrate. Indices are on the axes of each space group's standard setting. Each crystal was relaxed beforehand in r²SCAN+rVV10 in VASP. The learned potential PET-MAD ranked its faces and endings, and with D3 chose the arrangement, and but for magnetic metals and some other magnets set the film's thinning and inner displacements and each slab's far face, which DFT holds as they are. r²SCAN+rVV10 in our DFT code (PAW, 480 eV, dipole correction) relaxed up to 6 Å on each side of the interface, and the same atoms of each slab alone, for up to three pairs of endings. The values are those of the pair with the highest work of separation less the cost of its two cuts, which is the potential's less what the bare slabs gain in DFT.", "check_against_measurements": {"summary": "The works were compared with published values for 30 pairs. The 6 pairs of solid elements, whose values rest on estimated surface energies, were 0.27 J/m² off (root mean square), but the 24 of a metal on a carbide, nitride or boride, mostly measured as liquid drops and then raised by 28% (the median by which the solid metals' calculated surface energies exceed their liquids' measured surface tensions), were 1.3 J/m² too high on average, and their differences hardly beat predicting none (1.15 against 1.26 J/m²). The work functions of 41 faces, nearly all of elements, were 0.31 eV off, and 0.11 eV too low on average. Works between other compounds, and the distance, are unchecked. About a fifth of the library was added after this comparison: most of its magnets, ordered alloys and semimetals, every crystal of over 24 atoms, and those with Pr, Nd or a noble gas.", "properties": {"work of separation": {"bar": "missed, with an error in a change of 1.18 J/m², against a bar of 0.45 and 1.44 for predicting no change", "least_change_taken_as_resolved": "1.45 J/m²"}, "contact potential": {"bar": "missed, with an error in a change of 0.41 eV, against a bar of 0.30 and 0.82 for predicting no change", "least_change_taken_as_resolved": "0.45 eV"}}}, "warnings": ["Nothing tests how far the two crystals would react in time, or whether this interface could be grown. Other faces, endings or oxygen contents can give very different values."], "substrate": {"formula": "W5Si3", "space_group": "I4/mcm", "lattice_lengths_A": [9.595, 9.595, 4.925], "face": "(101)", "cells_in_the_ending": 1, "outer_planes_before_relaxing": "W, WSi at 0.5 Å, W₂Si at 0.8 Å, Si at 1.1 Å", "on_the_relaxed_bare_face": "each element's outermost atom lies at a depth of 0.0 Å for W and 0.1 Å for Si", "bare_work_function_eV": 4.78}, "film": {"formula": "Rh", "space_group": "Fm-3m", "lattice_lengths_A": [3.795, 3.795, 3.795], "face": "(111)", "cells_in_the_ending": 1, "outer_planes_before_relaxing": "Rh, Rh at 2.2 Å", "note": "The lattice lengths are the unstrained crystal's, and the bare levels the strained film's.", "bare_work_function_eV": 5.17}, "fit": "8 cells of Rh(111) on 1 of W₅Si₃(101), with [21-3] along [1-1-1], in 51.7 Å² and 96 atoms; the film is strained by +3.2% and +0.5% in the plane and −0.8% along its normal", "values": {"work_of_separation_J_per_m2": 5.41, "shortest_distance_across_A": 2.35, "contact_potential_eV": 0.39}, "standard_errors": {}, "definitions": {"work_of_separation_J_per_m2": "The energy to part the interface into two relaxed slabs, with the film still strained.", "shortest_distance_across_A": "The shortest distance between an atom of the substrate and one of the film.", "contact_potential_eV": "The film's work function less the substrate's, on the bare faces that join."}, "search": ["the learned potential PET-MAD, with D3's dispersion, relaxed 48 placings of 3 pairs of endings, and has a work of separation of 5.59 J/m² for this one", "W₅Si₃ ends, before relaxing and in one cell of its face, in W, WSi at 0.5 Å, W₂Si at 0.8 Å, Si at 1.1 Å"], "other_endings": ["in the same DFT with W₅Si₃ ending in WSi, W₂Si at 0.4 Å, Si at 0.7 Å, W at 1.1 Å, which ranks 0.38 J/m² behind: contact potential +0.50 eV and work of separation 5.28 J/m², with a bare work function of 4.68 eV for W₅Si₃ and Rh–Si nearest across (its joined cell's furthest atom, of Rh, moved 0.57 Å)", "in the same DFT with W₅Si₃ ending in W, W at 0.7 Å, WSi at 1.2 Å, W₂Si at 1.5 Å, which ranks 0.62 J/m² behind: contact potential +0.75 eV and work of separation 5.05 J/m², with a bare work function of 4.42 eV for W₅Si₃ and Rh–Si nearest across (its joined cell's furthest atom, of Si, moved 0.99 Å)"], "bonding": "shortest distance across 2.35 Å (Rh–Si, the film's atom first); contacts within 1.17 times their covalent radii and 0.7 Å of both atoms' shortest: Rh–Si 17.4 per nm² at 2.35–2.51 Å, Rh–W 25.1 per nm² at 2.53–3.16 Å", "structure": {"cell_A": [[7.218, 0.0, 0.0], [0.84, 7.169, 0.0], [0.0, 0.0, 38.4]], "symbols": "W Si W W Si W Si W W Si W W Si W Si W W Si W W Si W Si W W Si W W Si W Si W W Si W W Si W Si W W Si W W Si W Si W Rh Rh Rh Rh Rh Rh Rh Rh Rh Rh Rh Rh Rh Rh Rh Rh Rh Rh Rh Rh Rh Rh Rh Rh Rh Rh Rh Rh Rh Rh Rh Rh Rh Rh Rh Rh Rh Rh Rh Rh Rh Rh Rh Rh Rh Rh Rh Rh", "substrate_atoms": 48, "positions_from_the_learned_potential_A": [[6.86, 3.23, 7.09], [3.03, 0.55, 7.28], [5.95, 6.19, 7.58], [0.5, 0.77, 7.43], [4.47, 4.11, 7.26], [2.23, 2.97, 7.86], [1.09, 5.26, 7.61], [5.06, 1.73, 8.28], [3.24, 5.76, 8.86], [7.35, 2.3, 9.46], [6.1, 4.46, 9.54], [7.82, 6.93, 9.61], [3.8, 3.39, 9.72], [2.41, 1.17, 9.85], [5.23, 6.82, 10.06], [1.45, 4.17, 10.47], [5.27, 1.8, 11.1], [2.33, 6.33, 11.47], [4.31, 4.81, 11.75], [6.99, 6.2, 11.85], [2.95, 2.63, 11.88], [0.61, 1.52, 11.98], [6.55, 3.67, 12.22], [3.46, 0.21, 12.63], [1.58, 4.27, 13.29], [5.71, 0.81, 13.69], [4.42, 2.99, 13.92], [6.12, 5.45, 14.06], [2.11, 1.86, 14.06], [1.6, 6.84, 14.14], [3.56, 5.33, 14.45], [7.0, 2.68, 14.81], [3.58, 0.31, 15.53], [0.6, 4.8, 15.9], [2.61, 3.31, 16.12], [5.25, 4.77, 16.31], [1.26, 1.1, 16.24], [6.23, 0.03, 16.25], [4.92, 2.24, 16.38], [2.57, 5.88, 17.03], [7.14, 2.72, 17.64], [4.47, 6.25, 18.58], [2.64, 1.53, 18.29], [4.48, 3.66, 18.49], [0.43, 0.27, 18.6], [6.89, 5.38, 18.4], [1.88, 3.99, 18.67], [5.24, 0.98, 18.57], [1.6, 2.92, 31.31], [2.65, 1.74, 29.21], [3.12, 3.25, 27.06], [1.57, 2.97, 24.89], [2.61, 1.76, 22.77], [3.07, 3.2, 20.57], [2.18, 0.23, 31.31], [4.07, 6.22, 29.21], [3.7, 0.56, 27.06], [2.16, 0.25, 24.89], [4.03, 6.23, 22.71], [3.65, 0.57, 20.6], [6.21, 3.82, 31.31], [7.26, 2.63, 29.21], [0.51, 4.14, 27.06], [6.18, 3.85, 24.9], [7.24, 2.65, 22.76], [7.68, 4.13, 20.57], [6.8, 1.13, 31.31], [1.47, 7.11, 29.21], [1.1, 1.45, 27.06], [6.78, 1.15, 24.88], [1.48, 7.14, 22.69], [1.06, 1.51, 20.49], [1.01, 5.61, 31.31], [2.06, 4.42, 29.21], [2.53, 5.93, 27.06], [1.0, 5.65, 24.88], [2.04, 4.48, 22.69], [2.5, 5.93, 20.13], [4.2, 2.02, 31.31], [5.25, 0.84, 29.21], [5.72, 2.35, 27.06], [4.16, 2.06, 24.9], [5.22, 0.89, 22.76], [5.7, 2.44, 20.57], [5.63, 6.5, 31.31], [6.68, 5.32, 29.21], [7.15, 6.83, 27.06], [5.59, 6.54, 24.87], [6.66, 5.36, 22.77], [7.14, 6.86, 20.59], [3.61, 4.71, 31.31], [4.66, 3.53, 29.21], [5.13, 5.04, 27.06], [3.57, 4.75, 24.88], [4.62, 3.57, 22.76], [5.15, 5.08, 20.56]], "relaxed_positions_A": [[6.86, 3.23, 7.09], [3.03, 0.55, 7.28], [5.95, 6.19, 7.58], [0.5, 0.77, 7.43], [4.47, 4.11, 7.26], [2.23, 2.97, 7.86], [1.09, 5.26, 7.61], [5.06, 1.73, 8.28], [3.24, 5.76, 8.86], [7.35, 2.3, 9.46], [6.1, 4.46, 9.54], [7.82, 6.93, 9.61], [3.8, 3.39, 9.72], [2.41, 1.17, 9.85], [5.23, 6.82, 10.06], [1.45, 4.17, 10.47], [5.27, 1.8, 11.1], [2.33, 6.33, 11.47], [4.31, 4.81, 11.75], [6.99, 6.2, 11.85], [2.95, 2.63, 11.88], [0.61, 1.52, 11.98], [6.55, 3.67, 12.22], [3.46, 0.21, 12.63], [1.58, 4.27, 13.29], [5.71, 0.81, 13.69], [4.42, 3.0, 13.96], [6.14, 5.44, 14.09], [2.12, 1.85, 14.07], [1.64, 6.83, 14.12], [3.58, 5.34, 14.45], [7.01, 2.67, 14.77], [3.62, 0.3, 15.54], [0.59, 4.77, 15.96], [2.62, 3.3, 16.13], [5.23, 4.79, 16.37], [1.28, 1.11, 16.26], [6.26, 0.03, 16.24], [4.95, 2.24, 16.4], [2.6, 5.89, 17.03], [7.15, 2.7, 17.72], [4.47, 6.24, 18.66], [2.66, 1.51, 18.32], [4.51, 3.62, 18.55], [0.44, 0.26, 18.66], [6.89, 5.41, 18.43], [1.9, 3.99, 18.71], [5.25, 0.95, 18.58], [1.59, 2.91, 31.35], [2.64, 1.73, 29.24], [3.11, 3.24, 27.09], [1.57, 2.95, 24.93], [2.61, 1.75, 22.82], [3.07, 3.19, 20.61], [2.18, 0.22, 31.35], [4.07, 6.21, 29.24], [3.69, 0.55, 27.09], [2.15, 0.24, 24.93], [4.04, 6.22, 22.76], [3.66, 0.58, 20.65], [6.2, 3.81, 31.35], [7.25, 2.63, 29.24], [0.51, 4.13, 27.09], [6.18, 3.84, 24.94], [7.24, 2.64, 22.8], [7.68, 4.13, 20.62], [6.79, 1.12, 31.35], [1.46, 7.11, 29.24], [1.09, 1.45, 27.09], [6.78, 1.14, 24.92], [1.47, 7.12, 22.74], [1.07, 1.51, 20.54], [1.0, 5.6, 31.35], [2.05, 4.42, 29.24], [2.52, 5.93, 27.09], [0.99, 5.64, 24.93], [2.03, 4.46, 22.75], [2.5, 5.93, 20.19], [4.19, 2.02, 31.35], [5.24, 0.83, 29.24], [5.71, 2.34, 27.09], [4.16, 2.04, 24.94], [5.21, 0.88, 22.82], [5.71, 2.4, 20.61], [5.62, 6.5, 31.35], [6.67, 5.31, 29.24], [7.14, 6.82, 27.09], [5.59, 6.52, 24.93], [6.66, 5.33, 22.82], [7.12, 6.87, 20.65], [3.6, 4.7, 31.35], [4.65, 3.52, 29.24], [5.12, 5.03, 27.09], [3.57, 4.74, 24.93], [4.62, 3.55, 22.81], [5.16, 5.05, 20.61]], "largest_force_eV_per_A": 0.056}, "run_times": ["structure search with the learned potential PET-MAD and D3 (96 atoms): 181 s on 16 vCPUs (Intel Xeon).", "r²SCAN+rVV10 relaxation of a slab in our DFT code, 7 runs (48 to 96 atoms): 20 to 190 s each on 16 vCPUs (AMD EPYC, Intel Xeon).", "r²SCAN+rVV10 single point of a slab in our DFT code, 7 runs (48 to 96 atoms): 62 to 377 s each on 16 vCPUs (AMD EPYC, Intel Xeon)."]}